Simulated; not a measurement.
{"subject": "Diffusion of one Na adatom on TiN(111), with a full layer of F in the places of the next N", "series": ["Adatoms on TiN(111), with a full layer of F in the places of the next N, in which the adatom changes"], "substrate": "The cell has Ti₄₈F₁₂N₃₆O₁₂ and one adatom, in 10.35 × 10.35 Å at 120°, and is 24.9 Å high. The slab was cut from the bulk crystal, with 7 atomic layers, of which 4 are Ti. The lowest 3 are held at the bulk's places. A held layer of O covers its back. Its lattice constants are r²SCAN+rVV10's. The full, ordered layer is an idealised ending. The clean slab was relaxed in each semilocal method, also from one random shake, which found nothing lower by over 0.02 eV.", "method": {"r²SCAN+rVV10": "Plane-wave PAW in the DFT code, with a cutoff of 570 eV (the middle of a smooth one), 3 × 3 k-points centred on Γ, Gaussian smearing of 0.15 eV extrapolated to zero, and a dipole correction. Sites and saddles were run without spin, unless a test of each found a lower magnetic state. Each site and saddle is converged to 0.03 eV/Å on DFT's own forces, and each saddle's DFT curvature along its path is negative or nearly zero, unless a doubt says otherwise. Forces had an SCF tolerance of 1e-6 eV an atom, which is looser than the default. Each energy had the default, and the program's search for lower electronic states.", "rev-vdW-DF2": "Converged in the same way in the same cell, with a cutoff of 510 eV. Its points began at r²SCAN+rVV10's, and it had no search of its own for other sites or paths.", "RPBE": "Converged in the same way in the same cell, with a cutoff of 510 eV. Its points began at r²SCAN+rVV10's, and it had no search of its own for other sites or paths.", "search": "The learned potential PET-MAD-S v1.6.0, corrected to this case's 14 r²SCAN+rVV10 points, proposed the structures. From 6 unlike places it found 2 sites and traced 2 paths between sites. Exchange with the surface's atoms isn't covered. Every energy here is DFT's, but which sites a saddle joins, and the stability of each point in other directions, rest on that corrected potential. Two uncorrected potentials also relaxed starts on and between the surface's caps, and gave no new low site.", "left_out": "The energies have no zero-point or thermal part, and no spin–orbit coupling. The cell is neutral, and the surface has no defects but those named."}, "known_errors": ["Against 87 measured barriers on flat faces, mostly of metals, r²SCAN+rVV10's median error is 26% (0.08 eV), more often too high than too low, which misses our mark of 20%. Between cases that share an adatom or a substrate and differ by over 0.1 eV, it has the right order in 169 of 186 pairs, with a mean error of 47% of the mean difference. The measurements have errors too, and those of different laboratories sometimes differ severalfold. Only 9 of them aren't on metals (Ge(001), Si(001), TiO2(110), graphene), and there the median error is 31% (0.09 eV), or 26% in PBEsol.", "Against 26 measured adsorption energies of metal atoms, nearly all on metals, r²SCAN+rVV10's median error is 26% (0.53 eV; always guessing the measured median gives 15%), and it binds too strongly in 21. That misses our mark of 10%.", "A harder search from other starts, begun on another potential, was made for 19 random cases of this sort (4 slower ones, on the less symmetric faces above all, had not ended, and may do worse). It changed 1 of 18 barriers by over 0.03 eV (+0.12 eV), and 3 more had a value in only one of the searches. Rearranged structures are only met by chance, and it met one over 0.1 eV below the usual search's lowest in 4 of those cases. In one its lowest site was 0.1 eV (3%) lower.", "Thicker or wider slabs of this sort weren't tried with an adatom."], "meanings": "An adsorption energy is from the clean slab and the free atom, and is negative where the atom binds. A barrier for hopping is the highest saddle on the lowest route that was found from the adatom's lowest site to a copy of it, less that site's energy. A structure counts as rearranged, and not as a site, if an atom of the slab has left its place, or if the adatom lies over 2 Å below where it would touch the slab from above (by covalent radii). The capping F isn't counted in that height, so a site may lie between the caps or under them. At a site no such F has come off the slab.", "energies_eV": {"barrier for hopping, in the easiest direction": {"r²SCAN+rVV10": 0.149, "rev-vdW-DF2": 0.13, "RPBE": 0.088}, "adsorption energy": {"r²SCAN+rVV10": -1.371, "rev-vdW-DF2": -1.358, "RPBE": -1.24}}, "agreement_between_methods": ["The barrier for hopping spans 0.061 eV among these 3 methods, or 50% of their mean size.", "The adsorption energy spans 0.131 eV among these 3 methods, or 10% of their mean size.", "They agree on the sign of each energy that more than one of them gives."], "rates_per_second": {"about": "At 25, 100, 250 and 400 °C, for crossing one copy of that saddle from the site that its barrier counts from, by transition-state theory with no tunnelling or recrossing. Every method takes r²SCAN+rVV10's prefactors, which treat the adatom alone, on a held slab, as a quantum harmonic oscillator. The prefactors haven't been checked against measurements, and an error of 0.1 eV in a barrier changes a rate 49-fold at 25 °C and 5.6-fold at 400 °C.", "hopping, in the easiest direction": {"prefactor": "3.7e12, 3.7e12, 3.6e12, 3.6e12 (from vibrations of 4.5, 4.5 and 6.9 THz at the site, and 5.3 and 7.1 THz across the saddle)", "note": "The barrier is under 3 kT from 100 °C in RPBE, and from 250 °C in rev-vdW-DF2, and from 400 °C in r²SCAN+rVV10. The motion is then no longer by separate hops, and the rate is only a scale.", "r²SCAN+rVV10": "1.1e10, 3.6e10, 1.3e11, 2.8e11", "rev-vdW-DF2": "2.3e10, 6.4e10, 2.0e11, 3.9e11", "RPBE": "1.2e11, 2.4e11, 5.2e11, 8.0e11", "fastest_over_slowest": "11, 6.7, 3.9, 2.9"}}, "routes_in_r²SCAN+rVV10": {"barrier for hopping, in the easiest direction": "Routes of this height span the whole plane. On the corrected potential one of them has 2 moves, of 1.6 and 1.7 Å, and advances by (-2.6, -1.5) Å."}, "sites_and_saddles_in_r²SCAN+rVV10": {"lowest site": {"nearest_neighbours_A": "3 F at 2.22, 2 Ti at 3.35, 1 Ti at 3.39", "height_over_the_clean_slab's_outermost_atom_A": 1.59, "most_displaced_atom_of_the_slab": "F, by 0.17 Å", "adatom's_Bader_charge_e": 0.94, "adatom's_Hirshfeld_moment_muB": 0.0, "change_in_the_work_function_eV": -2.21, "atoms_around_the_adatom_A": "Na 0.00 0.00 0.00; F -1.59 0.00 -1.55; F 0.91 -1.42 -1.44; F 0.91 1.42 -1.44; Ti -0.75 1.58 -2.86; Ti -0.75 -1.58 -2.86; Ti 1.82 0.00 -2.86; F -1.65 -2.96 -1.51; F -1.65 2.96 -1.51; F 3.48 0.00 -1.52; N 0.07 0.00 -3.90"}, "saddle of the hop": {"energy_over_the_lowest_site_eV": 0.149, "nearest_neighbours_A": "1 F at 2.16, 1 F at 2.17, 1 F at 2.84, 1 F at 3.03, 1 Ti at 3.09", "height_over_the_clean_slab's_outermost_atom_A": 1.68, "most_displaced_atom_of_the_slab": "F, by 0.17 Å", "adatom's_Bader_charge_e": 0.94, "adatom's_Hirshfeld_moment_muB": 0.0, "change_in_the_work_function_eV": -2.36, "adatom's_rough_share_of_the_motion_along_the_path": 0.95, "atoms_around_the_adatom_A": "Na 0.00 0.00 0.00; F -1.15 0.78 -1.65; F 1.37 -0.66 -1.55; F -1.15 -2.09 -1.54; F 1.38 2.21 -1.55; Ti -0.29 -0.78 -2.98; Ti -0.26 2.38 -2.93; Ti 2.28 0.82 -2.94; N 0.53 0.80 -3.99; F -3.74 -0.70 -1.61"}, "other site 1": {"energy_over_the_lowest_site_eV": 0.084, "nearest_neighbours_A": "1 F at 2.23, 2 F at 2.26, 1 Ti at 2.96", "height_over_the_clean_slab's_outermost_atom_A": 1.64, "most_displaced_atom_of_the_slab": "F, by 0.18 Å", "adatom's_Bader_charge_e": 0.94, "adatom's_Hirshfeld_moment_muB": 0.0, "change_in_the_work_function_eV": -2.28, "atoms_around_the_adatom_A": "Na 0.00 0.00 0.00; F -0.77 1.34 -1.60; F 1.70 -0.08 -1.48; F -0.78 -1.51 -1.48; Ti 0.10 -0.17 -2.95; F 1.78 2.85 -1.57; F -3.35 -0.12 -1.57; F 1.78 -3.09 -1.58; Ti 0.10 2.96 -2.89; Ti -2.61 1.40 -2.89; Ti 2.64 1.39 -2.89; Ti -2.52 -1.60 -2.89; Ti 0.08 -3.03 -2.89; Ti 2.59 -1.58 -2.89"}}, "clean_surface": {"work_function_eV": {"r²SCAN+rVV10": 4.28, "rev-vdW-DF2": 4.67, "RPBE": 4.54}, "top_layer's_d_band_centre_from_the_Fermi_level_eV": {"r²SCAN+rVV10": {"Ti": 0.63}}}, "free_atom": {"moment_muB": {"r²SCAN+rVV10": 1.0, "rev-vdW-DF2": 1.0, "RPBE": 1.0}}, "run_times": ["r²SCAN+rVV10 relaxation of a clean slab (108 atoms): 615 s on 16 vCPUs (AMD EPYC).", "search for sites and paths on the learned potential PET-MAD-S v1.6.0 (109 atoms): 177 s on 8 vCPUs (Intel Xeon).", "r²SCAN+rVV10 single points that steer the search in the DFT code, 2 runs (109 atoms): 17 to 21 s each on one H100.", "search for sites and paths on the learned potential PET-MAD-S v1.6.0, corrected to the DFT points so far, 2 runs (109 atoms): 359 to 378 s each on 8 vCPUs (AMD EPYC).", "r²SCAN+rVV10 points that settle a minimum, and its search for lower states, in the DFT code, 2 runs (109 atoms): 56 to 57 s each on one H100.", "r²SCAN+rVV10 points that settle a saddle, and its search for lower states, in the DFT code (109 atoms): 56 s on one H100.", "search for sites between the caps, on the learned potential PET-MAD-S v1.6.0 (109 atoms): 62 s on 16 vCPUs (AMD EPYC).", "search for sites between the caps, on the learned potential PET-OMAD-S v1.0.0 (109 atoms): 38 s on 16 vCPUs (AMD EPYC).", "r²SCAN+rVV10 single point of a clean slab, with the search for lower states, in the DFT code (108 atoms): 613 s on 16 vCPUs (AMD EPYC).", "r²SCAN+rVV10 states of a free atom in the DFT code (1 atoms): 80 s on 8 vCPUs (Intel Xeon).", "r²SCAN+rVV10 single points for the adatom's vibrations in the DFT code, 2 runs (109 atoms): 28 to 40 s each on one H100.", "rev-vdW-DF2 relaxation of a clean slab, 2 runs (108 atoms): 41 to 285 s each on 16 vCPUs (AMD EPYC).", "rev-vdW-DF2 single point of a clean slab, with the search for lower states, in the DFT code (108 atoms): 246 s on 16 vCPUs (AMD EPYC).", "rev-vdW-DF2 states of a free atom in the DFT code (1 atoms): 24 s on 8 vCPUs (AMD EPYC).", "rev-vdW-DF2 points that settle a minimum, and its search for lower states, in the DFT code, 2 runs (109 atoms): 48 to 97 s each on one H100.", "rev-vdW-DF2 points that settle a saddle, and its search for lower states, in the DFT code (109 atoms): 60 s on one H100.", "RPBE relaxation of a clean slab, 2 runs (108 atoms): 29 to 284 s each on 16 vCPUs (AMD EPYC).", "RPBE single point of a clean slab, with the search for lower states, in the DFT code (108 atoms): 239 s on 16 vCPUs (AMD EPYC).", "RPBE states of a free atom in the DFT code (1 atoms): 34 s on 8 vCPUs (Intel Xeon).", "RPBE points that settle a minimum, and its search for lower states, in the DFT code, 2 runs (109 atoms): 52 to 72 s each on one H100.", "RPBE points that settle a saddle, and its search for lower states, in the DFT code (109 atoms): 60 s on one H100."]}